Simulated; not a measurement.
{"formula": "Er3Pd7P4", "space_group": "C2/m", "property": "orbital make-up of the electronic states", "method": {"name": "r²SCAN, with Löwdin's projections of the states", "program": "our DFT code", "known_error": "In our tests on 61 crystals, our DFT code and VASP agreed within 0.05 eV on a centre and 1 point on a share nine times in ten, but another choice of orbitals often changes a share by 10 to 60% of itself, and typically moves a centre by 0.1 eV, or by 0.3 for an early metal's d and 0.7 for a metal's p."}, "notes": ["Our DFT code projects the states on free atoms' orbitals, made orthogonal by Löwdin's method, and our own script averages over energy, so counts and shares are approximate.", "A shell's centre is the mean energy of the middle 80% of its filled states, over all its element's atoms, and its marks are the means around their 10% and 90% points. Its count includes its share of the bonds, so a formally empty shell has one too.", "Energies are from the Fermi level, and states are counted down to −12 eV, or −17 for Er 5d and P 3p. A shell may have gaps between its marks, so its centre is a mean and needn't be a level. Weight in a distant band can pull a mark far out, and the centre too.", "Densities of states are of both spins, and are converged to about 5%, except beside narrow peaks and in dips. Those at the Fermi level are averaged over about 0.1 eV, so beside a steep edge they take in its tail.", "The rest of the states lies in shells that aren't named, such as most elements' outer s, or in no orbital, as between the atoms. Most metals' empty p shells aren't projected on, so their neighbours' counts and shares take in part of that weight.", "The d shell of Er is wide enough to take in part of the neighbours' states, so its weight in the filled states and at the Fermi level can be too high.", "The remaining notes are on the crystal's structure and ground state.", "Er is calculated as trivalent, with its 4f electrons held in the core, so their moment and levels are left out. Its PAW file is pslibrary's, regenerated with an added f projector that was set by agreement with VASP."], "values": {"filled_shells": {"Er 5d": {"electrons_per_atom": 2.1, "centre_eV": -3.23, "lower_mark_eV": null, "upper_mark_eV": -0.5}, "Pd 4d": {"electrons_per_atom": 9.2, "centre_eV": -3.56, "lower_mark_eV": -5.6, "upper_mark_eV": -1.6}, "P 3p": {"electrons_per_atom": 3.8, "centre_eV": -4.26, "lower_mark_eV": -6.5, "upper_mark_eV": -0.7}}, "states_at_the_fermi_level_per_eV_per_atom": 0.55, "mean_states_per_eV_per_atom_in_ranges_from_the_fermi_level": {"−1.5 to 0 eV": 0.54, "−0.3 to 0 eV": 0.53, "0 to 0.3 eV": 0.4, "0 to 1.5 eV": 0.29}, "shares_at_the_fermi_level_percent": {"Pd 4d": 44, "P 3p": 32, "Er 5d": 16, "the rest": 8}, "states_at_the_fermi_level_per_eV_per_atom_of_its_element": {"Er 5d": 0.42, "Pd 4d": 0.49, "P 3p": 0.61}}, "structure": {"cell": {"a": 15.222, "b": 3.962, "c": 9.322, "beta": 125.59}, "sites": [["Er", "2a", 0, 0, 0], ["Er", "4i", 0.3199, 0, 0.3242], ["Pd", "2c", 0, 0, 0.5], ["Pd", "4i", 0.1679, 0, 0.4206], ["Pd", "4i", 0.3044, 0, 0.9696], ["Pd", "4i", 0.4902, 0, 0.7149], ["P", "4i", 0.106, 0, 0.8193], ["P", "4i", 0.3416, 0, 0.7493]], "relaxed_in": "r²SCAN", "starting_structure": "a calculated one from the Materials Project"}, "ground_state": {"method": "r²SCAN", "program": "our DFT code", "energy_above_hull_meV_per_atom": 7, "magnetic_order_without_4f_moments": "none"}, "notes_on_the_results": {"notes": ["Part of Er 5d lies far down, among the s bands, which pull its lower mark down to −8.6 eV, so that isn't given as a value.", "Within 1.5 eV of the Fermi level the density of states, per eV and atom and averaged over about 0.1 eV, is highest (0.70) at −0.95 eV. Within 1.5 eV of the Fermi level it is lowest (0.20) at +0.55 eV."]}, "run_times": {"this_property": ["Our DFT code, r²SCAN single point with density of states (14 atoms, 10×10×10 k-mesh, 18×18×18 k-mesh for the density of states): 3.7 min on 16 vCPUs (AMD EPYC)."]}}